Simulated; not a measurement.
{"formula": "PdGeO4", "space_group": "C2/m", "property": "point defect", "of": {"defect": "Cr on Pd's site"}, "method": {"name": "HSE06 supercell at one k-point, with the atoms held where r²SCAN+rVV10 left them after a search in PBEsol, and corrected for its size", "program": "VASP 6.6.1, with our DFT code for the band gap and the permittivities, and pydefect 0.10.1 for the correction", "known_error": "Twelve levels of V to Ni in five semiconductors, none an oxide or halide, lay 0.2 eV too near the valence band on average and up to 0.75."}, "notes": ["Charges from +2 to −2 were calculated, in a supercell of 72 atoms whose images lie 9.9 Å apart. There, at one mean-value k-point, away from Γ, VASP relaxed 32 defect structures with PBEsol, and then, with r²SCAN+rVV10, the best at each charge that the defect held. A relaxation stops, often at its first step in the second functional, once it is predicted to gain under 4 meV more in the first or 8 meV in the second, and that gain is counted. One that runs out of steps may have up to 50 meV left. The size correction (after Kumagai and Oba) uses a static permittivity of 3.7 to 14.9 by axis.", "Only the nearest neighbours are listed, so longer bonds may be left out.", "The remaining notes are on the crystal's structure and ground state.", "In our tests on compounds of Rh, Ir, Pd, Pt or Au with oxygen or a halogen, the gap in r²SCAN+rVV10 was typically 30 to 50% narrower than HSE06's, which may itself be too wide."], "caution": "Some of these results are doubtful; see the notes after them.", "structure": {"cell": {"a": 8.943, "b": 2.937, "c": 5.132, "beta": 101}, "sites": [["Pd", "2a", 0, 0, 0], ["Ge", "2d", 0, 0.5, 0.5], ["O", "4i", 0.1097, 0, 0.3792], ["O", "4i", 0.3891, 0, 0.1441]], "relaxed_in": "r²SCAN+rVV10", "starting_structure": "a calculated one from the Alexandria database"}, "values": {"host_band_gap_eV": 3.11, "stable_charges": [1, 0, -1], "further_charges_may_be_stable": true, "transition_levels": [{"charges": "+1/0", "above_valence_band_eV": 0.08, "below_conduction_band_eV": 3.03}, {"charges": "0/-1", "above_valence_band_eV": 1.72, "below_conduction_band_eV": 1.39}]}, "ground_state": {"method": "r²SCAN+rVV10", "program": "our DFT code", "energy_above_hull_meV_per_atom": 95, "magnetic_order": "none"}, "notes_on_the_results": {"notes": ["VASP then ran HSE06 on six of the defect's structures and on the perfect cell, with the atoms held. Those are the states that were stable in r²SCAN or might become so, with any other spin that lay lowest in PBEsol but that neither of the two could hold, and the hybrid hasn't tested any other charge. The valence-band top is the perfect cell's highest level, moved by r²SCAN's step from its k-point to the true top, and the gap of 3.1 eV is HSE06's by our DFT code.", "As the Fermi level rises through the gap, the defect's charge goes from +1 to 0, then −1. (+1/0) lies 0.08 eV above the valence-band top and 3.03 eV below the conduction-band bottom. (0/−1) lies 1.72 eV above the valence-band top and 1.39 eV below the conduction-band bottom.", "Counting from the valence-band top, the study from r²SCAN+rVV10's energies, in the same gap, has (+2/+1) at 0.21 eV; (+1/0) at 0.79 eV; (0/−1) at 2.08 eV.", "At a charge of +1, with one unpaired electron and 73% of the atoms' spin on one Cr, it has 6 O at 1.70 to 2.19 Å, where Pd had 6 O at 2.00 Å, and lies 0.4 Å off the site. At a charge of 0, with two unpaired electrons and 89% of the atoms' spin on one Cr, it has 6 O at 1.92 to 1.96 Å, where Pd had 6 O at 2.00 Å. At a charge of −1, with three unpaired electrons and 92% of the atoms' spin on one Cr, it has 6 O at 1.96 to 2.00 Å, where Pd had 6 O at 2.00 Å.", "At a charge of +1, HSE06 leaves a force of 0.9 eV/Å, net of any in the perfect cell, on an atom, so that state might gain up to some tenths of an eV by relaxing.", "At a charge of 0 at least one starting structure didn't settle, or rearranged the whole cell, and is left out. Where Cr has a partly filled d or f shell, its levels are less sure, since its structures and spins come from semilocal functionals, and a hybrid too can misplace such a shell.", "These further numbers aren't settled. Another state at a charge of +2 isn't counted, since some of the charge is in a band. A state at a charge of −2 isn't counted, since a carrier is held only weakly or loosely, and a distortion that wasn't calculated might trap it. If they are counted, then by HSE06's own states, at +2, +1, 0, −1 and −2, (+2/+1) lies 0.05 eV above the valence-band top, and (−1/−2) lies 0.06 eV below the conduction-band bottom. The energy of so spread an electron depends on the cell. At its one k-point, the perfect crystal's lowest empty level lies 0.25 eV above the conduction-band bottom, and the electron gains up to 0.16 eV by exchange with itself. The energy of so spread a hole depends on the cell. At its one k-point, the perfect crystal's highest filled level lies 0.22 eV below the valence-band top, and the hole gains up to 0.16 eV by exchange with itself.", "The level (+1/0) lies so near the valence-band top that the charge +1 may not be stable. In such a compound of Pd, HSE06's gap may be too wide as well as too narrow, and the levels' depths err with it."]}, "run_times": {"this_property": ["Our DFT code, r²SCAN single point, 2 runs (6 atoms): 5 s (128 k-points) and 9 s (648 k-points) on 4 vCPUs (AMD EPYC).", "Our DFT code, r²SCAN single point with band energies, 3 runs (6 atoms, 128 k-points): from 6 s (bands at 45 k-points) to 8 s (bands at 235 k-points) on 4 vCPUs (AMD EPYC), summing to 20 s.", "Our DFT code, HSE06 single point with band energies (6 atoms, 128 k-points, bands at 4 k-points): 43 s on 16 vCPUs (AMD EPYC).", "Our DFT code, r²SCAN single point with band energies (6 atoms, 288 k-points, bands at 4 k-points): 7 s on 4 vCPUs (AMD EPYC).", "Our DFT code, r²SCAN DFPT Γ-point phonons, permittivity and Born charges with their ground state (6 atoms, 240 k-points, further k-points of its own for the field's response): 17 s on 16 vCPUs (AMD EPYC).", "pydefect, finite-size charge corrections, 33 runs: 2 to 3 s each on 4 vCPUs, summing to 74 s.", "Its runs, timed or not, include those on the perfect crystal, and the semilocal search for the defect's structures."]}}